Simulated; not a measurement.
{"formula": "TlNpCl5", "space_group": "C2/c", "property": "relaxed structure and formation energy", "method": {"name": "r²SCAN+rVV10", "program": "dft", "known_error": "On compounds of Pa to Cm in our tests, with or without rVV10, it missed over 50 measured formation enthalpies by 0.07 to 0.08 eV per atom and 147 volumes by 2.2% on average."}, "notes": ["A learned potential took the relaxation's first steps, and DFT finished it. No distortion of lower symmetry was looked for, except any that an order of spins or orbitals brings, so the crystal may be unstable against one.", "The values with spin–orbit coupling rest on a further run, with no atom moved and the spins started along c. All the others leave it out. With Pa to Cm we haven't tested the coupling's effect on the formation energy against measurement, and it can differ much between functionals and between programs.", "The hull is built from a list of measured and predicted phases of these elements, in the same method. Most of those were relaxed by a learned potential and then loosely by DFT, which in a few left the potential's cell as it was.", "In our tests the cohesive energies of Th to Cm missed by up to 1 eV per atom.", "Without spin–orbit coupling, which lowers free atoms of Tl, Pb, Bi and Po, the cohesive energy is too high.", "A label such as Cl1 counts that element's sites, in the structure's order.", "The formation energy is relative to hcp Tl, α-Np and Cl₂ molecules.", "Our list of phases has no other structure of this formula, so none was compared.", "A partly filled 5f shell has several states in r²SCAN, and a calculation can end in one that is up to 0.1 eV per atom above the lowest, with another gap and another ranking of the magnetic orders.", "The moments on neptunium are the spins alone, without the orbital moment, which opposes the spin and is usually as large or larger. The real moments on neptunium, and their order, may be quite different, or they may vanish.", "Neptunium has no stable isotope, so this crystal is radioactive.", "r²SCAN+rVV10 can choose the wrong magnetic order, or give one to a crystal that really has none."], "caution": "Some of these results are doubtful; see the notes after them.", "values": {"formation_energy_eV_per_atom": -1.902, "energy_above_hull_meV_per_atom": 44, "cohesive_energy_eV_per_atom": 3.88, "band_gap_eV": 1.49, "gap_is_direct": false, "least_direct_gap_eV": 1.56, "density_g_per_cm3": 4.95, "volume_Å3_per_atom": 29.68, "magnetic_order": "antiferromagnetic", "kind_of_order_is_decided_in_this_method": true, "net_moment_μB_per_formula_unit": 0.0, "formation_energy_with_spin_orbit_eV_per_atom": -1.871, "band_gap_with_spin_orbit_eV": 1.43, "dimensions_of_bonding": 3, "is_polar": false, "nearest_neighbours_Å": {"Np–Cl": 2.54, "Tl–Cl": 3.18}, "neighbours": {"Tl": "7 Cl at 3.18 to 3.42 Å [3 more Cl at 3.93 to 3.99 Å]", "Np": "6 Cl (2 at 2.54, 2 at 2.57 and 2 at 2.74 Å) [NpCl₆ octahedron, angles 85 to 95°]", "Cl1": "2 Np at 2.74 Å (168° apart) and 1 Tl at 3.34 Å", "Cl2": "1 Np at 2.57 Å and 2 Tl at 3.18 and 3.42 Å", "Cl3": "1 Np at 2.54 Å and 1 Tl at 3.33 Å"}, "lowest_mixture_of_other_formulas": [{"formula": "Tl2NpCl6", "space_group": "P2_1/c", "share_of_atoms": 0.643, "formation_energy_eV_per_atom": -1.813, "structure_is_from": "Alexandria"}, {"formula": "NpCl4", "space_group": "I4_1/a", "share_of_atoms": 0.357, "formation_energy_eV_per_atom": -2.186, "structure_is_by_analogy": true}], "energy_above_that_mixture_meV_per_atom": 44}, "structure": {"cell": {"a": 11.504, "b": 7.261, "c": 10.915, "beta": 114.29}, "sites": [["Tl", "4e", 0, 0.5005, 0.25], ["Np", "4a", 0, 0, 0], ["Cl", "4e", 0, 0.0411, 0.25], ["Cl", "8f", 0.1175, 0.3106, 1.0378], ["Cl", "8f", 0.2067, 0.1755, 0.6216]], "relaxed_in": "r²SCAN+rVV10", "before_relaxation": {"source": "a calculated one from the Alexandria database", "space_group": "C2/c", "cell": {"a": 12.393, "b": 8.744, "c": 10.586, "beta": 114.09}, "sites": [["Tl", "4e", 0, 0.4663, 0.25], ["Np", "4a", 0, 0, 0], ["Cl", "4e", 0, 0.0724, 0.25], ["Cl", "8f", 0.0605, 0.2825, 0.9911], ["Cl", "8f", 0.2163, 0.08, 0.6189]]}}, "notes_on_the_results": {"notes": ["The crystal's relaxation moved far from the starting structure.", "Through its 7 Cl, Tl shares edges with 2 Tl and 2 Np, and corners with 4 Np. Through its 6 Cl, Np shares edges with 2 Tl, and corners with 4 Tl and 2 Np (Np–Cl–Np 168°).", "The NpCl₄ in the mixture lies 5 meV per atom below a measured form, which is in space group I4_1/amd (COD 4031207).", "The band gap is indirect, from Γ to the zone-boundary point k = (1, 0, −0.5). The least direct gap lies at Γ. r²SCAN puts the filled 5f levels of neptunium too high and the empty ones too low, so the real gap may be much wider than r²SCAN's, as it was by 1.5 to 2 eV in our tests of three dioxides. Here k is in the reciprocal axes of the conventional cell."]}, "run_times": {"relaxation_and_ground_state": ["The learned potential PET-OMat, first guess at the structure, which DFT may not use (14 atoms): 13 s on 4 vCPUs (AMD EPYC).", "r²SCAN+rVV10 single point, 7 runs (14 atoms): from 42 s (18 k-points, light settings) to 2.3 min (18 k-points, spin-polarised, light settings) on 4 vCPUs, summing to 9.6 min.", "r²SCAN+rVV10 single point, 12 runs (spin-polarised, light settings): from 32 s (14 atoms, 45 k-points) to 2.8 min (28 atoms, 12 k-points) on 16 vCPUs, summing to 14 min.", "r²SCAN+rVV10 relaxation, 4 runs (14 atoms, spin-polarised): from 2.2 min to 6.4 min (both of those: 96 k-points, 2 steps) on 16 vCPUs, summing to 17 min.", "r²SCAN+rVV10 single point with band energies, 3 runs (14 atoms, spin-polarised): from 75 s (18 k-points, bands at 16 k-points) to 2.8 min (96 k-points, bands at 123 k-points) on 16 vCPUs (Intel Xeon), summing to 6.4 min.", "r²SCAN+rVV10+SOC single point with band energies (14 atoms, 18 k-points, bands at 16 k-points): 99 s on 16 vCPUs (AMD EPYC).", "Together these used 11 vCPU-hours."]}}